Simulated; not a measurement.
{"formula": "MgCoBr4", "space_group": "C2/m", "property": "altermagnetism and spin splitting", "method": {"name": "r²SCAN+U+rVV10 (U = 2.3 eV on Co)", "program": "dft", "known_error": "Its classing of a given order agreed with a second analysis for all 137 antiferromagnets in our tests, so it is as sure as the calculated order and structure."}, "notes": ["The remaining notes are on the crystal's structure and ground state.", "In our tests on five chlorides and bromides, the gap in r²SCAN with a U was up to 1.5 eV too narrow.", "r²SCAN+U+rVV10 can choose the wrong magnetic order, or give one to a crystal that really has none."], "structure": {"cell": {"a": 12.6, "b": 3.785, "c": 6.555, "beta": 99.97}, "sites": [["Mg", "2a", 0, 0, 0], ["Co", "2d", 0, 0.5, 0.5], ["Br", "4i", 0.1172, 0, 0.3779], ["Br", "4i", 0.3804, 0, 0.1318]], "relaxed_in": "r²SCAN+U+rVV10 (U = 2.3 eV on Co)", "starting_structure": "a calculated one from the Alexandria database"}, "values": {"is_altermagnet": false, "largest_spin_moment_within_a_sphere_μB": 2.67}, "ground_state": {"method": "r²SCAN+U+rVV10", "program": "dft", "energy_above_hull_meV_per_atom": 4, "magnetic_order": "antiferromagnetic"}, "notes_on_the_results": {"notes": ["In the calculated order, spins are parallel out to 3.79 Å, and opposed in all of the Co–Co pairs at 6.55 Å and in none at 6.58 Å. The real crystal's pattern can be another.", "It isn't an altermagnet, since a translation takes one spin's atoms to the other's, which makes the two spins' bands the same at every k-point. None of the orders that were searched is one."]}}